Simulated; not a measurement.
{"formula": "Sm3Ir2Si2", "space_group": "Cmcm", "property": "Bader charges", "method": {"name": "r²SCAN, with Bader's analysis of the density", "program": "our DFT code", "known_error": "In our tests on ten compounds of lanthanides with 4f in the core, our DFT code's charge on the lanthanide was 0.03 to 0.08 e higher than VASP's, and no other element's differed by more."}, "notes": ["Sites are numbered by element in the order of the structure's list, and are given only where an element's atoms differ by 0.05 e or more.", "A Bader charge is not an oxidation state: in a salt it's usually smaller, and in an alloy it also counts how the atoms share the space.", "Our own script averages the atoms' charges, and gives any maximum of the density on a bond between two like atoms of a non-metal or metalloid to those atoms.", "Electrons between the atoms, as in an electride, count as an atom's unless the density has a maximum there.", "The values leave out spin–orbit coupling.", "The remaining notes are on the crystal's structure and ground state.", "Sm is calculated as trivalent, with its 4f electrons held in the core, so their moment and levels are left out. Its PAW file is pslibrary's, regenerated with an added f projector that was set by agreement with VASP.", "The ground state's values with spin–orbit coupling are our DFT code's without it, plus the changes that VASP finds in r²SCAN, since our DFT code can't add it with our PAW files that hold 4f electrons in the core."], "structure": {"cell": {"a": 4.12, "b": 10.602, "c": 13.329}, "sites": [["Sm", "4c", 0, 0.02, 0.25], ["Sm", "8f", 0, 0.271, 0.6044], ["Ir", "4a", 0, 0, 0], ["Ir", "4c", 0, 0.3187, 0.25], ["Si", "8f", 0, 0.4408, 0.0879]], "relaxed_in": "r²SCAN", "starting_structure": "a measured one from the Crystallography Open Database"}, "values": {"mean_charges_e": {"Sm": 1.44, "Ir": -2.01, "Si": -0.16}, "charges_of_unlike_sites_e": {"Ir1": -1.96, "Ir2": -2.05}, "mean_basin_volumes_Å3": {"Sm": 18.9, "Ir": 27.5, "Si": 16.8}}, "ground_state": {"method": "r²SCAN", "program": "our DFT code", "energy_above_hull_meV_per_atom": 0, "magnetic_order_without_4f_moments": "none"}, "run_times": {"this_property": ["Our DFT code, r²SCAN single point with Bader charges (14 atoms, 324 k-points): 21 s on 16 vCPUs (AMD EPYC)."]}}